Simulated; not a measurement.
{"fragment": "PCH3", "formula": "PCH3", "face": "η₂-CuAl(001)", "about": "Part of a network of reactions for the thermal atomic layer deposition of CuAl on itself. The slab was cut from the crystal at rev-vdW-DF2's lattice (a = 12.064, b = 4.085, c = 6.914 Å), and is 11.3 Å thick, with its lowest 70% of atoms held and Al and Cu outermost. That cell is monoclinic, with β = 124.9°. In rev-vdW-DF2 it had the lowest surface energy of 43 endings of 6 low-index faces that aren't polar, each in its smallest cell, at chemical potentials midway between those of the film's equilibria with its two neighbouring solids. In rev-vdW-DF2's tests of this slab with Cl, CO and an adatom, a finer k-mesh than the energies' moved an energy of adsorption by up to 0.02 eV (1.6%), a wider cell (where the site was the same) by 0.01 eV (1.1%), and more held layers by 0.05 eV (3.6%), where the percentages are of those energies' mean size. The film is taken to be this form of the crystal, though it may grow in another, or be amorphous.", "method": "Plane-wave PAW DFT. rev-vdW-DF2 made the structures and vibrations, from starts that learned potentials proposed, and r²SCAN+rVV10, optB88-vdW and RPBE are single points on those structures. optB88-vdW is close kin to rev-vdW-DF2, so their agreement shows little, and RPBE has no dispersion, so it binds large fragments too weakly. A star marks what is adsorbed. Each fragment is alone in its cell on a clean face, where a film that grows is crowded and rough. Energies are electronic, with no zero-point energy unless they say so. The slab is Al60Cu55, with its lowest 80 atoms held, in a cell of 1.23 nm² by 27.5 Å, with a dipole correction. Its k-mesh is 2×2 shifted for structures and 3×3 shifted for energies, which are extrapolated from a Gaussian smearing of 0.2 eV. Each energy had a search for lower electronic states. rev-vdW-DF2's also tested for a magnet, and the other methods have spin only where it found one. Free molecules and solids were relaxed in rev-vdW-DF2 too, in cells and meshes of their own, and each method has one cutoff for them and the slab. Atoms count as bonded within 1.22 times the sum of their covalent radii plus 0.1 Å, and hollows of different stacking aren't told apart. Wavenumbers are with the slab held still, so by the reduced mass the stretch of a bond to one of its atoms is too low, by up to about half where that atom is much the lighter.", "search": "The learned potential PET-MAD relaxed 40 starts, which were made by docking it at random sites. It then tried 16 changes to the lowest. Another learned potential relaxed 96 more starts. DFT relaxed 4 of the proposed structures.", "known_errors": ["Against 9 binding energies of H, O and small molecules on Ru, Rh and Ir, derived from measurements, the mean absolute error was 0.33 eV (29% of the mean size) in rev-vdW-DF2, 0.49 (43%) in r²SCAN+rVV10, 0.33 (29%) in optB88-vdW and 0.29 (25%) in RPBE. In rev-vdW-DF2, all of them were too strong. RPBE's error is mostly that of NH₃ and two alkanes, which it binds too weakly or not at all. In rev-vdW-DF2, 7 differences between them of over 0.2 eV (0.61 on average) were 25% off, and 100% had the right sign. So rev-vdW-DF2 missed our pass mark (0.2 eV and 25%, with differences under 50% off and 85% right in sign). Trends between faces are barely tested. No measured case had a halogen, a precursor or a large ligand, or was on Mo or a compound.", "A random 75 early fragments were searched again, about three times as hard and from another seed. In rev-vdW-DF2 that found a state over 0.1 eV lower (3% of a mean formation energy) in 6 of them, by at most 0.8 eV. The larger ones among them had had about 50 to 65 starts on PET-MAD, where later ones have 112."], "formation_energy_eV": {"reaction": "CH4(g) + PH3(g) → PCH3* + 2 H2(g)", "rev-vdW-DF2": -0.72, "r²SCAN+rVV10": -0.68, "optB88-vdW": -0.75, "RPBE": -0.21, "range": "0.54 eV, 92% of their mean size (0.07 eV without RPBE)", "signs": "agree"}, "in_rev-vdW-DF2": {"bonded": "P to 3 Al and 1 Cu", "bonds_to_the_slab_Å": {"P5–Al(s)": [2.49, 2.49, 2.54], "P5–Cu(s)": [2.57]}, "own_bonds_Å": {"C1–H2": 1.1, "C1–H3": 1.1, "C1–H4": 1.1, "C1–P5": 1.87}, "bader_charge_e": -1.18, "bader_charges_e": {"C1": -0.42, "H2": 0.03, "H3": 0.03, "H4": 0.03, "P5": -0.85}, "work_function_eV": {"clean": 4.09, "with_it": 3.84}, "d_band_centre_of_the_bonded_atoms_when_clean_eV": -3.45, "largest_move_of_a_slab_atom_Å": 0.48, "wavenumbers_cm-1": "78 82 101 186 216 219 637 821 825 1239 1404 1406 2945 3033 3039", "poses_and_their_eV_above_it_on_the_structures_mesh": [["P to 3 Al and 1 Cu", 0.0], ["P to 3 Al and 1 Cu", 0.1], ["P to 2 Al and 2 Cu", 0.53]], "structure_Å": "C1 0.00 0.00 3.27; H2 1.01 -0.01 3.70; H3 -0.51 -0.95 3.50; H4 -0.57 0.84 3.70; P5 0.12 0.21 1.41; Al(s) 1.24 2.11 0.13; Cu(s) -0.95 -1.59 -0.07; Al(s) -1.94 0.69 0.09; Al(s) 1.53 -1.36 0.09"}, "run_times": ["a search for a fragment's poses with the learned potential PET-MAD (120 atoms): 182 s on 16 vCPUs (AMD EPYC).", "relaxations with a learned potential, and not DFT (120 atoms): 16 s on one shared H100.", "rev-vdW-DF2 relaxation of a slab, 5 runs (115 to 120 atoms): 109 to 175 s each on 16 vCPUs (AMD EPYC, Intel Xeon).", "rev-vdW-DF2 single point on a slab, with a search for lower electronic states, 3 runs (115 to 120 atoms): 61 to 696 s each on 16 vCPUs (AMD EPYC, Intel Xeon).", "r²SCAN+rVV10 single point on a slab, with a search for lower electronic states, 2 runs (115 to 120 atoms): 171 to 314 s each on 16 vCPUs (AMD EPYC).", "optB88-vdW single point on a slab, with a search for lower electronic states, 2 runs (115 to 120 atoms): 60 to 266 s each on 16 vCPUs (AMD EPYC, Intel Xeon).", "RPBE single point on a slab, with a search for lower electronic states, 2 runs (115 to 120 atoms): 43 to 55 s each on 16 vCPUs (AMD EPYC).", "rev-vdW-DF2 force constants of an adsorbate by finite differences in the DFT code (120 atoms): 618 s on 16 vCPUs (AMD EPYC)."]}